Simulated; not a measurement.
{"formula": "Ba2GaGeN", "space_group": "P2_1/m", "property": "point defect", "of": {"defect": "Mg on Ga's site"}, "method": {"name": "HSE06 supercell at one k-point, with the atoms held where r²SCAN+rVV10 left them after a search in PBEsol, and corrected for its size", "program": "VASP 6.6.1, with our DFT code for the band gap and the permittivities, and pydefect 0.10.1 for the correction", "known_error": "Only two deep acceptors' levels were checked, which were 0.06 and 0.13 eV deeper than measured; those tests had no host whose gap r²SCAN closes."}, "notes": ["Only the nearest neighbours are listed, so longer bonds may be left out."], "caution": "Some of these results are doubtful; see the notes after them.", "structure": {"cell": {"a": 7.246, "b": 4.184, "c": 9.265, "beta": 108.86}, "sites": [["Ba", "2e", 0.1887, 0.25, 0.3819], ["Ba", "2e", 0.2033, 0.25, 0.9609], ["Ga", "2e", 0.5398, 0.25, 0.754], ["Ge", "2e", 0.6575, 0.25, 0.297], ["N", "2e", 0.8146, 0.25, 0.8281]], "relaxed_in": "r²SCAN+rVV10", "starting_structure": "a measured one from the Crystallography Open Database"}, "values": {"host_band_gap_eV": 0.38, "stable_charges": [0, -1], "further_charges_may_be_stable": true, "transition_levels": [{"charges": "0/-1", "above_valence_band_eV": null, "below_conduction_band_eV": null}]}, "ground_state": {"method": "r²SCAN+rVV10", "program": "our DFT code", "energy_above_hull_meV_per_atom": 0, "magnetic_order": "none"}, "notes_on_the_results": {"notes": ["Charges from +1 to −1 were calculated, in a supercell of 50 atoms whose images lie 10.6 Å apart. There, at one mean-value k-point, away from Γ, VASP relaxed ten defect structures with PBEsol, and then, with r²SCAN+rVV10, the best at each charge that the defect held. A relaxation stops, often at its first step in the second functional, once it is predicted to gain under 4 meV more in the first or 8 meV in the second, and that gain is counted. One that runs out of steps may have up to 50 meV left. The size correction (after Kumagai and Oba) uses a static permittivity of 16 to 39 by axis, from our DFT code's perturbation theory with r²SCAN. That functional gives this crystal a direct gap of only 0.51 eV, so the permittivity is a rough one, from a coarse k-mesh that avoids the points of high symmetry.", "VASP then ran HSE06 on two of the defect's structures and on the perfect cell, with the atoms held. Those are the states that were stable in r²SCAN or might become so, and the hybrid hasn't tested any other charge. The valence-band top is the perfect cell's highest level, moved by r²SCAN's step from its k-point to the true top, and the gap of 0.4 eV is HSE06's by our DFT code.", "As the Fermi level rises through the gap, the defect's charge goes from 0 to −1. (0/−1) isn't settled: at a charge of 0, not every starting structure settled in the search for a distortion that traps its hole. It isn't known whether the defect can turn positive.", "Counting from the valence-band top, the study from r²SCAN+rVV10's energies, in the same gap, has (0/−1) not settled.", "At a charge of −1, it has 1 N at 1.99 Å and 2 Ge at 2.62 Å, where Ga had 1 N at 1.89 Å and 2 Ge at 2.49 Å.", "In HSE06 some of the charge is in a band at a charge of 0, so that state is left out.", "These further numbers aren't settled. A state at a charge of 0 isn't counted, since some of the charge is in a band. If it is counted, then by HSE06's own states, at 0 and −1, (0/−1) lies 0.03 eV above the valence-band top. The energy of so spread a hole depends on the cell. At its one k-point, the perfect crystal's highest filled level lies 0.40 eV below the valence-band top, and the hole gains up to 0.10 eV by exchange with itself.", "In r²SCAN+rVV10 the crystal's bands meet or nearly do, so its step to the valence-band top is rough.", "The remaining notes are on the crystal's structure and ground state.", "In r²SCAN+rVV10, a gap as narrow as this crystal's is often half the real one, or less."]}, "run_times": {"this_property": ["Our DFT code, r²SCAN single point, 2 runs (10 atoms): 8 s (36 k-points) and 14 s (144 k-points) on 4 vCPUs (AMD EPYC).", "Our DFT code, r²SCAN single point with band energies (10 atoms, 96 k-points, bands at 160 k-points): 14 s on 16 vCPUs (AMD EPYC).", "Our DFT code, r²SCAN single point with band energies, 2 runs (10 atoms, 96 k-points): 13 s (bands at 15 k-points) and 14 s (bands at 22 k-points) on 4 vCPUs (AMD EPYC).", "Our DFT code, HSE06 single point with band energies, 4 runs (10 atoms, 70 k-points): from 3.0 min (bands at 2 k-points) to 6.0 min (bands at 14 k-points) on 16 vCPUs (AMD EPYC), summing to 18 min.", "Our DFT code, r²SCAN single point with band energies (10 atoms, 72 k-points, bands at 4 k-points): 13 s on 4 vCPUs (AMD EPYC).", "Our DFT code, r²SCAN DFPT permittivity and Born charges with their ground state (10 atoms, 36 k-points): 2.1 min on 16 vCPUs (AMD EPYC).", "Our DFT code, r²SCAN DFPT Γ-point phonons with their ground state (10 atoms, 36 k-points): 7.4 min on 16 vCPUs (AMD EPYC).", "pydefect, finite-size charge corrections, 10 runs: 2 to 3 s each on 4 vCPUs (AMD EPYC), summing to 24 s.", "Its runs, timed or not, include those on the perfect crystal, and the semilocal search for the defect's structures."]}}